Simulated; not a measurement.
{"formula": "Zr2TiNi3PdAs4", "space_group": "Pm", "property": "band gap", "method": {"name": "HSE06, without phonons or spin–orbit coupling", "program": "our DFT code", "known_error": "In our tests HSE06 closed several narrow gaps, of up to 0.3 eV, and an optical one of 0.75 eV. A zero can also be false where the real crystal has a lower symmetry."}, "structure": {"cell": {"a": 6.428, "b": 3.822, "c": 7.218, "beta": 91.39}, "sites": [["Zr", "1a", 0, 0, 0], ["Zr", "1b", 0.4544, 0.5, 0.5201], ["Ti", "1a", 0.5111, 0, 0.1437], ["Ni", "1a", 0.1302, 0, 0.3796], ["Ni", "1a", 0.592, 0, 0.7782], ["Ni", "1b", 0.34, 0.5, 0.8876], ["Pd", "1b", 0.8348, 0.5, 0.2732], ["As", "1a", 0.2168, 0, 0.6998], ["As", "1a", 0.7474, 0, 0.4732], ["As", "1b", 0.2323, 0.5, 0.1983], ["As", "1b", 0.7088, 0.5, 0.9326]], "relaxed_in": "r²SCAN", "starting_structure": "a calculated one from the Open Quantum Materials Database"}, "values": {"band_gap_eV": 0.0}, "ground_state": {"method": "r²SCAN", "program": "our DFT code", "energy_above_hull_meV_per_atom": 42, "band_gap_eV": 0.0, "magnetic_order": "none"}, "repeats": [{"of": "relaxation and ground state", "report": ["VASP relaxed Zr₂TiNi₃PdAs₄ again in r²SCAN, from our DFT code's structure but with its own starting spins, with VASP's own PAW files and energies of the elements. Our DFT code's values are in brackets.", "It has space group Pm, with a = 6.428 Å (6.428 Å), b = 3.822 Å (3.822 Å), c = 7.215 Å (7.218 Å), β = 91.39° (91.39°), and no atom shifted by more than 0.003 Å within the cell.", "Formation energy: −0.825 eV per atom (−0.821).", "Volume: 16.11 Å³ per atom (16.12).", "Gap in HSE06: 0.00 eV (0.00).", "Gap in r²SCAN: 0.00 eV (0.00)."], "run_times": {"this_calculation": ["The learned potential PET-OMat, finite-difference Hessian to precondition DFT's relaxation (11 atoms): 13 s on 4 vCPUs (Intel Xeon).", "Our DFT code, HSE06 single point with band energies (11 atoms, 8 k-points, bands at 3 k-points): 13 s on 16 vCPUs (Intel Xeon)."]}}], "notes_on_the_results": {"notes": ["The valence and conduction bands overlap, by at least 0.49 eV."]}, "run_times": {"this_property": ["Our DFT code, HSE06 single point with band energies (11 atoms, 105 k-points, bands at 16 k-points): 37 s on 16 vCPUs (AMD EPYC)."]}}